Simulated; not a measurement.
{"material": "amorphous Si₁O₁.₇₁N₀.₁₉ on monolayer WS₂", "family": "amorphous insulators on monolayer channels", "design": {"channel": "WS2", "host": "Si", "guest": null, "share": 0.2, "nitrogen": 0.1}, "what": "one periodic stack of amorphous Si₁O₁.₇₁N₀.₁₉ and monolayer WS₂, with two interfaces", "formula": "W12H8N8O80S24Si44", "method": "A stack is periodic, with one perfect trigonal prismatic sheet of 12 formula units between the two faces of a film of the insulator. The film was melted and quenched alone by the learned potential PET-MAD, with every mass set to 25 u, and four hydrogens on each face, which extra anions balance (two H₂O in an oxide). Restraints kept it within 21 Å, the anions apart, and each hydrogen on an anion near its face. That potential, with D3's dispersion, laid the sheet on the film and set the stack's height. Then r²SCAN+rVV10 relaxed its atoms for up to about eight steps at Γ, and r²SCAN at one other k-point lined up the sheet and the film's middle by the potentials at their atoms. The insulator's edges are medians over 6 cells of the glass alone, which PET-MAD quenched and r²SCAN relaxed. They are from PBE0 with 1/ε∞ of exact exchange, in one snapshot of PET-MAD's zero-point and 300 K vibrations. The sheet is cut from the 2H crystal, as r²SCAN+rVV10 relaxes that. Its edges are the free sheet's in HSE06, each moved as spin–orbit coupling moves r²SCAN's. The code is our DFT code, but for the crystal, the spin–orbit shifts and the glass's ε∞, which are VASP's.", "check_against_measurements": {"summary": "This method failed its check, against 20 barriers for holes by photoemission on MoS₂ and WS₂ of one or more layers. A change of insulator was 1.31 eV off (root mean square), where 0.5 was allowed and predicting no change gives 1.28. The values were 1.0 eV off, and the worst, one each of TiO₂ and ZnO, 2.5 eV. Three changes of channel on silica were 0.95 eV off, against 0.57. Six conduction edges by internal photoemission were from 0.4 eV too low to 1.4 eV too high. These figures are from before hydrogen was tethered to the anions in the melt. The channel's gap, which the barrier for electrons subtracts, is unchecked, as are the density, the permittivity and the bonds.", "properties": {}}, "caveats": ["The barriers rest on the dipoles of the film's faces, which the potential and the assumed amount of hydrogen set, and the standard errors leave that out. The potential feels no long-range field, and nothing keeps a film unpolarised. So a stack's barriers are for the film's middle, between faces whose own can differ by 2 eV. An insulator that is grown on a sheet may meet it quite differently, and its screening of the sheet's gap isn't included.", "A stack has a gap if r²SCAN gives it over 0.3 eV at its one k-point. The others are averaged in, and the mean is unsound if they are the majority.", "By our own rule, a cell is partly crystallised if its cations' strongest Bragg peak is over half a perfect crystal's. Glassy ones have 0.15 to 0.4 of it, and some lie between.", "The hybrid's gaps of these glasses can miss those of real films by about 2 eV either way. Silica's is 9.9 eV against a measured 8.9 (Afanas'ev and Stesmans, 2000).", "The quick quench leaves defects in some films, such as molecules of water, or silicon with under four anions."], "against_photoemission": "This very pair wasn't compared. In the check's SiO₂ on monolayer WS₂, the barrier for holes is 0.97 eV above one group's measured value. In the check's SiO₂ on multilayer WS₂, the insulator's conduction edge over the channel's valence edge is 0.59 eV above one group's measured value, and the barrier for holes is 0.85 eV above one group's measured value. Nitrogen moves the valence edge, and this design may miss by another amount.", "this_stack": {"electron_barrier_ev": 3.069, "hole_barrier_ev": 3.388, "r2scan_gap_at_one_k_point_ev": 0.147}, "mean_of_all_stacks": {"electron_barrier_ev": 2.929, "hole_barrier_ev": 3.527, "percent_with_a_gap": 87.5}, "partly_crystallised": false, "strongest_bragg_peak_of_the_cations": 0.195, "closest_pair_across_without_hydrogen": {"atoms": "S–O", "angstrom": 2.89}, "hydrogens_on_no_anion": 0, "oxygens_with_two_or_more_hydrogens": 0, "silicons_with_under_four_anions": 4, "quench_ps": 13.8, "structure_from_learned_potential": {"lattice_angstrom": [[10.97, 0.0, 0.0], [-5.485, 9.5, 0.0], [0.0, 0.0, 27.926]], "sites_fractional": [["W", 0.1609, 0.6612, 0.0552], ["S", 0.8286, 0.3292, 0.0005], ["S", 0.8278, 0.3285, 0.1122], ["W", 0.3281, 0.9953, 0.0553], ["S", 0.993, 0.6619, 1.0], ["S", 0.9965, 0.6632, 0.1118], ["W", 0.1612, 0.1616, 0.0569], ["S", 0.825, 0.8274, 0.0021], ["S", 0.8289, 0.8294, 0.113], ["W", 0.3276, 0.4945, 0.057], ["S", 0.9946, 0.1612, 0.0009], ["S", 0.9946, 0.1624, 0.1128], ["W", 0.4953, 0.8286, 0.0555], ["S", 0.1614, 0.4936, 0.0002], ["S", 0.1607, 0.4966, 0.1121], ["W", 0.4949, 0.3285, 0.0573], ["S", 0.16, 0.9953, 0.0001], ["S", 0.1622, 0.9941, 0.1118], ["W", 0.661, 0.6608, 0.0576], ["S", 0.3281, 0.328, 0.0013], ["S", 0.3273, 0.3281, 0.1132], ["W", 0.8277, 0.9955, 0.057], ["S", 0.4955, 0.6601, 0.0008], ["S", 0.4941, 0.6631, 0.1126], ["W", 0.6613, 0.1621, 0.0562], ["S", 0.3285, 0.8284, 0.9991], ["S", 0.3281, 0.8283, 0.1096], ["W", 0.8277, 0.4952, 0.0567], ["S", 0.4953, 0.1635, 0.0003], ["S", 0.4934, 0.1595, 0.1122], ["W", 0.9941, 0.8284, 0.0564], ["S", 0.6608, 0.4949, 0.0015], ["S", 0.6623, 0.4954, 0.1135], ["W", 0.9946, 0.3285, 0.0565], ["S", 0.6629, 0.9959, 0.0002], ["S", 0.6601, 0.9953, 0.112], ["O", 0.14, 0.6299, 0.4825], ["Si", 0.0737, 0.6803, 0.8523], ["Si", 0.9163, 0.4528, 0.2464], ["O", 0.9842, 0.587, 0.6273], ["Si", 0.5301, 0.2999, 0.3621], ["Si", 0.8868, 0.7023, 0.5007], ["Si", 0.7359, 0.2092, 0.3893], ["Si", 0.8276, 0.697, 0.8758], ["Si", 0.0295, 0.8943, 0.2583], ["Si", 0.3366, 0.2304, 0.6305], ["O", 0.9526, 0.1515, 0.4792], ["O", 0.3593, 0.7455, 0.4293], ["O", 0.8591, 0.6472, 0.3109], ["O", 0.6492, 0.0889, 0.3509], ["O", 0.8589, 0.0333, 0.8736], ["O", 0.1047, 0.0369, 0.2278], ["O", 0.3318, 0.3542, 0.6572], ["O", 0.6845, 0.362, 0.5702], ["Si", 0.5926, 0.2022, 0.5932], ["O", 0.5413, 0.7225, 0.547], ["O", 0.7797, 0.9825, 0.6081], ["O", 0.8347, 0.7983, 0.8304], ["O", 0.1267, 0.5666, 0.8528], ["O", 0.3106, 0.8413, 0.2073], ["Si", 0.473, 0.5855, 0.5808], ["O", 0.7222, 0.1517, 0.4444], ["O", 0.1747, 0.4789, 0.6719], ["N", 0.9905, 0.8946, 0.4785], ["O", 0.0154, 0.0143, 0.5699], ["O", 0.6736, 0.3175, 0.3869], ["O", 0.8936, 0.3093, 0.2229], ["O", 0.8945, 0.7719, 0.2288], ["O", 0.2183, 0.2401, 0.7556], ["O", 0.6724, 0.5876, 0.8948], ["Si", 0.1309, 0.8957, 0.4323], ["Si", 0.4335, 0.8425, 0.2421], ["Si", 0.9068, 0.7803, 0.3464], ["N", 0.9898, 0.7506, 0.5504], ["O", 0.7006, 0.0887, 0.8134], ["O", 0.9301, 0.3802, 0.4794], ["O", 0.9705, 0.9152, 0.3104], ["N", 0.4842, 0.8253, 0.8695], ["Si", 0.0638, 0.9271, 0.5372], ["O", 0.2367, 0.8009, 0.5899], ["Si", 0.1843, 0.7311, 0.2434], ["Si", 0.6853, 0.804, 0.4011], ["O", 0.9292, 0.4491, 0.3043], ["N", 0.1217, 0.4474, 0.7655], ["O", 0.5901, 0.542, 0.596], ["O", 0.9258, 0.4344, 0.7019], ["Si", 0.3283, 0.4946, 0.6732], ["O", 0.0566, 0.5854, 0.2238], ["O", 0.5763, 0.8234, 0.3695], ["Si", 0.9515, 0.0563, 0.6152], ["O", 0.4045, 0.3367, 0.2437], ["Si", 0.1275, 0.1829, 0.8066], ["O", 0.5621, 0.833, 0.2188], ["O", 0.2706, 0.0857, 0.6584], ["Si", 0.3278, 0.9272, 0.552], ["O", 0.4514, 0.1502, 0.334], ["Si", 0.7922, 0.6249, 0.2566], ["O", 0.5584, 0.4189, 0.3239], ["O", 0.154, 0.459, 0.334], ["O", 0.2841, 0.2215, 0.5766], ["Si", 0.8924, 0.9871, 0.4686], ["N", 0.1057, 0.0488, 0.8418], ["O", 0.4166, 0.6092, 0.6313], ["O", 0.4693, 0.0595, 0.5729], ["Si", 0.6492, 0.7486, 0.504], ["O", 0.3768, 0.5118, 0.7296], ["O", 0.4315, 0.3095, 0.4041], ["O", 0.9004, 0.2793, 0.375], ["O", 0.0224, 0.5377, 0.3965], ["O", 0.4008, 0.5273, 0.3017], ["Si", 0.0924, 0.421, 0.8268], ["O", 0.7692, 0.9117, 0.5083], ["Si", 0.8906, 0.5456, 0.677], ["O", 0.0807, 0.7398, 0.7983], ["Si", 0.3293, 0.3094, 0.5266], ["O", 0.8242, 0.9532, 0.4163], ["Si", 0.4953, 0.4676, 0.2801], ["O", 0.2311, 0.994, 0.5351], ["Si", 0.3051, 0.5932, 0.318], ["O", 0.7309, 0.4858, 0.6597], ["O", 0.4398, 0.271, 0.4984], ["O", 0.1768, 0.8125, 0.8858], ["O", 0.0301, 0.8231, 0.3869], ["O", 0.5989, 0.7181, 0.449], ["O", 0.6324, 0.5949, 0.2541], ["O", 0.932, 0.8426, 0.9078], ["O", 0.508, 0.2727, 0.6278], ["O", 0.0125, 0.0385, 0.6656], ["O", 0.7906, 0.4866, 0.2353], ["O", 0.9098, 0.6101, 0.8685], ["O", 0.9371, 0.3032, 0.8457], ["O", 0.7266, 0.6562, 0.5124], ["Si", 0.8032, 0.1386, 0.5928], ["Si", 0.4066, 0.765, 0.3739], ["O", 0.1238, 0.9162, 0.7278], ["Si", 0.9373, 0.9426, 0.8626], ["O", 0.7579, 0.7288, 0.3736], ["Si", 0.2608, 0.7813, 0.4616], ["Si", 0.6427, 0.4394, 0.6119], ["Si", 0.3381, 0.2236, 0.4491], ["O", 0.1547, 0.6818, 0.7164], ["O", 0.2421, 0.0629, 0.4309], ["N", 0.4722, 0.7252, 0.8811], ["Si", 0.8569, 0.1368, 0.8314], ["O", 0.2303, 0.2652, 0.4783], ["Si", 0.0701, 0.7526, 0.7421], ["Si", 0.9962, 0.5306, 0.4537], ["Si", 0.1133, 0.9707, 0.6755], ["Si", 0.2534, 0.4041, 0.7678], ["O", 0.5055, 0.9891, 0.2726], ["O", 0.3662, 0.4637, 0.5445], ["Si", 0.0938, 0.5098, 0.715], ["Si", 0.4952, 0.0304, 0.327], ["O", 0.0576, 0.8441, 0.6377], ["O", 0.3829, 0.8946, 0.3568], ["O", 0.1298, 0.8267, 0.2703], ["O", 0.8935, 0.5972, 0.463], ["Si", 0.0031, 0.4324, 0.3514], ["N", 0.2119, 0.3593, 0.8292], ["Si", 0.8441, 0.2127, 0.485], ["O", 0.3668, 0.8699, 0.5056], ["N", 0.302, 0.6979, 0.2733], ["O", 0.6997, 0.1743, 0.6242], ["O", 0.9155, 0.665, 0.716], ["O", 0.9722, 0.2152, 0.606], ["O", 0.7718, 0.1679, 0.5384], ["O", 0.9625, 0.1284, 0.7915], ["Si", 0.069, 0.7365, 0.6013], ["H", 0.8043, 0.2425, 0.2093], ["H", 0.4122, 0.3568, 0.2098], ["H", 0.544, 0.7553, 0.1981], ["H", 0.1912, 0.1171, 0.2387], ["H", 0.6239, 0.0083, 0.8288], ["H", 0.6054, 0.6193, 0.8983], ["H", 0.1325, 0.827, 0.9134], ["H", 0.1823, 0.0322, 0.8547]]}, "structure_after_r2scan": {"lattice_angstrom": [[10.97, 0.0, 0.0], [-5.485, 9.5, 0.0], [0.0, 0.0, 27.926]], "sites_fractional": [["W", 0.1605, 0.5886, 0.0572], ["S", 0.8272, 0.2561, 0.0018], ["S", 0.827, 0.2556, 0.1136], ["W", 0.3274, 0.9219, 0.0579], ["S", 0.9931, 0.5894, 0.0014], ["S", 0.9945, 0.5892, 0.1135], ["W", 0.16, 0.0887, 0.0582], ["S", 0.8252, 0.7537, 0.0036], ["S", 0.8276, 0.7562, 0.1146], ["W", 0.3263, 0.422, 0.058], ["S", 0.9943, 0.0889, 0.002], ["S", 0.9938, 0.0894, 0.1144], ["W", 0.4945, 0.7561, 0.0573], ["S", 0.1604, 0.4215, 0.0014], ["S", 0.16, 0.4228, 0.114], ["W", 0.4941, 0.2554, 0.0583], ["S", 0.1608, 0.9222, 0.002], ["S", 0.1609, 0.9219, 0.1142], ["W", 0.6603, 0.5877, 0.0589], ["S", 0.3271, 0.2553, 0.0022], ["S", 0.327, 0.2557, 0.1143], ["W", 0.8277, 0.923, 0.0582], ["S", 0.4948, 0.5881, 0.0023], ["S", 0.4931, 0.5897, 0.1142], ["W", 0.6599, 0.0887, 0.0576], ["S", 0.3274, 0.756, 0.0011], ["S", 0.3277, 0.754, 0.1128], ["W", 0.8266, 0.4228, 0.0579], ["S", 0.4935, 0.0893, 0.0018], ["S", 0.4935, 0.0879, 0.1143], ["W", 0.994, 0.7557, 0.0582], ["S", 0.6597, 0.422, 0.0021], ["S", 0.6605, 0.4213, 0.1148], ["W", 0.9943, 0.2555, 0.0578], ["S", 0.6618, 0.923, 0.0014], ["S", 0.6605, 0.9227, 0.1136], ["O", 0.1319, 0.6398, 0.4837], ["Si", 0.0969, 0.7154, 0.8493], ["Si", 0.8933, 0.4655, 0.2514], ["O", 0.999, 0.6233, 0.622], ["Si", 0.5007, 0.2952, 0.3582], ["Si", 0.9116, 0.7653, 0.4922], ["Si", 0.7127, 0.2207, 0.3925], ["Si", 0.8558, 0.735, 0.8816], ["Si", 0.0222, 0.9091, 0.2582], ["Si", 0.3519, 0.2507, 0.6279], ["O", 0.9383, 0.1949, 0.4855], ["O", 0.3584, 0.7248, 0.4303], ["O", 0.8349, 0.6679, 0.3143], ["O", 0.6323, 0.0909, 0.3566], ["O", 0.8796, 0.0687, 0.8765], ["O", 0.1019, 0.0469, 0.2254], ["O", 0.3011, 0.3494, 0.6524], ["O", 0.6851, 0.378, 0.5676], ["Si", 0.6277, 0.213, 0.5769], ["O", 0.535, 0.7369, 0.546], ["O", 0.7982, 0.0022, 0.6105], ["O", 0.8564, 0.8317, 0.8357], ["O", 0.1426, 0.5963, 0.8476], ["O", 0.2975, 0.8388, 0.2079], ["Si", 0.4675, 0.5907, 0.5738], ["O", 0.6988, 0.1782, 0.4498], ["O", 0.1704, 0.4958, 0.6674], ["N", 0.9721, 0.9592, 0.4877], ["O", 0.061, 0.0746, 0.5776], ["O", 0.6435, 0.321, 0.3857], ["O", 0.8475, 0.3093, 0.2336], ["O", 0.8762, 0.7932, 0.2318], ["O", 0.221, 0.2551, 0.7531], ["O", 0.7045, 0.6188, 0.9013], ["Si", 0.1338, 0.8812, 0.4309], ["Si", 0.4174, 0.8391, 0.2442], ["Si", 0.9226, 0.8056, 0.3484], ["N", 0.0022, 0.8019, 0.5467], ["O", 0.712, 0.1126, 0.8164], ["O", 0.9023, 0.4092, 0.4889], ["O", 0.9791, 0.9387, 0.3113], ["N", 0.5091, 0.8088, 0.8653], ["Si", 0.0743, 0.9799, 0.5353], ["O", 0.2425, 0.8464, 0.5876], ["Si", 0.1681, 0.7316, 0.2439], ["Si", 0.6963, 0.8377, 0.4033], ["O", 0.9115, 0.4688, 0.3092], ["N", 0.1202, 0.464, 0.7606], ["O", 0.5813, 0.5442, 0.5883], ["O", 0.9283, 0.4626, 0.6955], ["Si", 0.3181, 0.4993, 0.6664], ["O", 0.0388, 0.584, 0.2258], ["O", 0.5768, 0.8167, 0.3655], ["Si", 0.9723, 0.0917, 0.6195], ["O", 0.3958, 0.3453, 0.2372], ["Si", 0.139, 0.2085, 0.8055], ["O", 0.5436, 0.8246, 0.2214], ["O", 0.2748, 0.0985, 0.6514], ["Si", 0.3291, 0.9578, 0.545], ["O", 0.4317, 0.1422, 0.332], ["Si", 0.7734, 0.647, 0.26], ["O", 0.5367, 0.4136, 0.3185], ["O", 0.1332, 0.4721, 0.3404], ["O", 0.3327, 0.2565, 0.5715], ["Si", 0.8736, 0.0296, 0.4736], ["N", 0.1255, 0.0842, 0.8441], ["O", 0.4077, 0.609, 0.6246], ["O", 0.4763, 0.0887, 0.5641], ["Si", 0.6523, 0.7843, 0.5049], ["O", 0.373, 0.5226, 0.7226], ["O", 0.3923, 0.3041, 0.3956], ["O", 0.8778, 0.2938, 0.379], ["O", 0.9971, 0.5488, 0.402], ["O", 0.3625, 0.5065, 0.299], ["Si", 0.1012, 0.4479, 0.8224], ["O", 0.7351, 0.9543, 0.5087], ["Si", 0.9009, 0.5806, 0.6706], ["O", 0.0886, 0.7662, 0.7957], ["Si", 0.3444, 0.3251, 0.5196], ["O", 0.8067, 0.9991, 0.4198], ["Si", 0.4748, 0.4694, 0.2769], ["O", 0.2397, 0.0311, 0.5271], ["Si", 0.2865, 0.5897, 0.3194], ["O", 0.7464, 0.5324, 0.6515], ["O", 0.4517, 0.2941, 0.4867], ["O", 0.2131, 0.8524, 0.8784], ["O", 0.0605, 0.8283, 0.377], ["O", 0.6062, 0.7476, 0.4494], ["O", 0.6106, 0.6102, 0.2555], ["O", 0.9561, 0.8831, 0.9127], ["O", 0.5177, 0.3042, 0.6355], ["O", 0.025, 0.0703, 0.6711], ["O", 0.7777, 0.5118, 0.2387], ["O", 0.9411, 0.6522, 0.8725], ["O", 0.9484, 0.3317, 0.844], ["O", 0.7498, 0.7156, 0.5127], ["Si", 0.8046, 0.1521, 0.601], ["Si", 0.4085, 0.7595, 0.3749], ["O", 0.1407, 0.9419, 0.7257], ["Si", 0.9589, 0.9786, 0.8665], ["O", 0.8016, 0.7859, 0.3855], ["Si", 0.2632, 0.779, 0.4579], ["Si", 0.638, 0.449, 0.61], ["Si", 0.3259, 0.2153, 0.4444], ["O", 0.1624, 0.7028, 0.7147], ["O", 0.2527, 0.0538, 0.4285], ["N", 0.4618, 0.7155, 0.8883], ["Si", 0.8703, 0.1638, 0.8327], ["O", 0.2212, 0.2515, 0.4781], ["Si", 0.08, 0.7772, 0.7391], ["Si", 0.9769, 0.5549, 0.4595], ["Si", 0.1223, 0.9955, 0.6738], ["Si", 0.2521, 0.4194, 0.7611], ["O", 0.4933, 0.9839, 0.2752], ["O", 0.3649, 0.4774, 0.534], ["Si", 0.0938, 0.5304, 0.7103], ["Si", 0.4817, 0.0264, 0.3295], ["O", 0.0464, 0.8645, 0.6381], ["O", 0.3782, 0.8869, 0.3597], ["O", 0.1115, 0.8283, 0.2679], ["O", 0.8676, 0.6097, 0.4686], ["Si", 0.9819, 0.4482, 0.3568], ["N", 0.2213, 0.3879, 0.8234], ["Si", 0.8239, 0.2445, 0.4888], ["O", 0.362, 0.8827, 0.5016], ["N", 0.2829, 0.6977, 0.2757], ["O", 0.689, 0.1806, 0.6263], ["O", 0.9253, 0.6905, 0.714], ["O", 0.9724, 0.2435, 0.6121], ["O", 0.7536, 0.1909, 0.5457], ["O", 0.9714, 0.1484, 0.7928], ["Si", 0.0725, 0.7762, 0.5964], ["H", 0.8364, 0.2854, 0.2001], ["H", 0.4219, 0.3638, 0.2041], ["H", 0.5304, 0.7398, 0.2065], ["H", 0.1904, 0.1275, 0.2347], ["H", 0.6411, 0.0167, 0.8226], ["H", 0.6394, 0.6444, 0.9143], ["H", 0.1937, 0.8608, 0.9116], ["H", 0.204, 0.0679, 0.855]]}, "definitions": "The barrier for holes is the channel's valence edge less the insulator's, and that for electrons is the insulator's conduction edge less the channel's. By our own rule, the glass's valence edge passes over one filled level for every 20 anions, which in oxides usually puts it 0.2 to 0.7 eV under the highest, and with nitrogen can put it further. Its conduction edge passes over up to as many empty levels that are spread over fewer than ten atoms.", "run_times": ["r²SCAN and HSE06 on the channel in our DFT code, 2 runs (3 to 12 atoms): 22 to 28 s each on 16 vCPUs (AMD EPYC, Intel Xeon).", "melt, quench and vibrations of the glass with PET-MAD, 6 runs (119 atoms): 1,652 to 2,579 s each on 4 vCPUs (AMD EPYC).", "r²SCAN relaxation of the glass in our DFT code, 6 runs (119 atoms): 101 to 241 s each on 16 vCPUs (AMD EPYC, Intel Xeon).", "levels of the glass in our DFT code, once with HSE06 and twice with dielectric-dependent PBE0, 6 runs (119 atoms): 208 to 285 s each on 16 vCPUs (AMD EPYC).", "melt and quench of the film with PET-MAD, 16 runs (140 atoms): 854 to 2,602 s each on 4 vCPUs (AMD EPYC, Intel Xeon).", "relaxation of the sheet on the film with PET-MAD and D3, 16 runs (176 atoms): 297 to 1,273 s each on 4 vCPUs (AMD EPYC, Intel Xeon).", "r²SCAN+rVV10 relaxation of the stack in our DFT code, 16 runs (176 atoms): 55 to 198 s each on 16 vCPUs (AMD EPYC)."]}